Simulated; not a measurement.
{"formula": "SrMg2N2", "space_group": "P-3m1", "property": "surface energy and band edges", "of": {"face": "(0 0 0 1)", "termination": "Mg, with N at 0.56 Å beneath it as cut"}, "method": {"name": "r²SCAN on a slab, with HSE06 for the band edges that are marked so", "program": "dft", "known_error": "In our tests on ten faces, ionisation energies were on average 0.4 eV off in HSE06 and 0.8 in r²SCAN, and up to 1.1 and 1.7 too low (MgO), and seven faces' affinities 0.3 and 0.4 eV off on average, and up to 0.9 and 1.2; the surface energy is untested."}, "notes": ["The band edges are the crystal's own, and leave out the face's states in the gap.", "The cut breaks 17.7 Mg–N (2.22 Å) bonds per nm², for the two new faces together.", "The slab is bare and stoichiometric. A learned potential (PET-OMat) chose its cut and starting positions, from which r²SCAN relaxed it, with its middle held. A reconstruction may have been missed.", "The remaining notes are on the crystal's structure and ground state.", "The gap in r²SCAN is typically 20 to 30% too narrow, by our tests."], "structure": {"cell": {"a": 3.612, "c": 6.346}, "sites": [["Sr", "1a", 0, 0, 0], ["Mg", "2d", "1/3", "2/3", 0.3694], ["N", "2d", "1/3", "2/3", 0.7195]], "relaxed_in": "r²SCAN", "starting_structure": "a calculated one from the Materials Project", "slab": {"atoms": 15, "thickness_A": 19.0, "surface_cell": {"a": 3.61, "b": 3.61, "gamma": 120.0}}}, "values": {"surface_energy_J_per_m2": 1.06, "ionisation_energy_eV": 3.34, "electron_affinity_eV": 0.92, "ionisation_energy_hse06_eV": 3.63, "electron_affinity_hse06_eV": 0.72, "gap_at_face_eV": 1.53, "empty_surface_states_below_conduction_bottom_eV": 0.88, "tensile_surface_stress_averaged_over_directions_N_per_m": 3.2, "outer_atoms_move_out_from_slab_middle_A": {"Mg": 0.0}}, "ground_state": {"method": "r²SCAN", "program": "dft", "energy_above_hull_meV_per_atom": 0, "magnetic_order": "none"}, "run_times": {"this_property": ["The learned potential PET-OMat, first guess at the structure, which DFT may not use (5 atoms): 9 s on 4 vCPUs (Intel Xeon).", "The learned potential PET-OMat, screening and relaxations of candidate slabs, 3 runs (at most 128 atoms): from 19 s (1 face) to 2.0 min (12 faces) on 16 vCPUs, summing to 3.3 min.", "r²SCAN relaxation in a fixed cell, 4 runs (cell with vacuum): from 14 s (30 atoms, 15 k-points, 5 steps) to 32 s (70 atoms, 9 k-points, 4 steps) on 16 vCPUs (AMD EPYC), summing to 90 s.", "r²SCAN relaxation in a fixed cell, 2 runs (25 k-points, cell with vacuum): 5 s (10 atoms, 4 steps) and 10 s (15 atoms, 2 steps) on 4 vCPUs (AMD EPYC).", "r²SCAN single point, 8 runs: from 3 s (5 atoms, 144 k-points) to 20 s (30 atoms, 8 k-points, cell with vacuum) on 4 vCPUs (AMD EPYC), summing to 71 s.", "r²SCAN single point, 4 runs (cell with vacuum): from 14 s (40 atoms, 18 k-points) to 26 s (70 atoms, 9 k-points) on 16 vCPUs (AMD EPYC), summing to 75 s.", "r²SCAN single point with band energies, 2 runs (cell with vacuum): 33 s (40 atoms, 18 k-points, bands at 32 k-points) and 49 s (70 atoms, 9 k-points, bands at 20 k-points) on 16 vCPUs (AMD EPYC).", "r²SCAN single point with band energies, 3 runs: from 3 s (5 atoms, 196 k-points, bands at 1 k-point) to 8 s (15 atoms, 36 k-points, bands at 16 k-points, cell with vacuum) on 4 vCPUs (AMD EPYC), summing to 14 s.", "HSE06 single point with band energies (5 atoms, 196 k-points, bands at 3 k-points): 8 s on 16 vCPUs (AMD EPYC).", "HSE06 single point, 3 runs (cell with vacuum): from 11 s (10 atoms, 16 k-points) to 7.1 min (50 atoms, 4 k-points) on 16 vCPUs (AMD EPYC), summing to 11 min.", "Together these used 5.0 vCPU-hours.", "These runs were for 3 cuts of its faces together."]}}